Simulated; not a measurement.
{"step": "CH3N(CH3)CH2CHN(CH3)CH3* → CH3N(CH3)CHCH2* + N(CH3)2*", "face": "NiAl(100)", "about": "Part of a network of reactions for the thermal atomic layer deposition of NiAl on itself. The slab was cut from the crystal at rev-vdW-DF2's lattice (a = 2.881 Å), and is 8.6 Å thick, with its lowest 57% of atoms held and Al outermost. In rev-vdW-DF2 its surface energy is 26% above that of the lowest face that was tried, (110), at chemical potentials midway between those of the film's equilibria with its two neighbouring solids. In rev-vdW-DF2's tests of this slab with Cl, CO and an adatom, a finer k-mesh than the energies' moved an energy of adsorption by up to 0.02 eV (1.4%), a wider cell (where the site was the same) by 0.007 eV (0.4%), and more held layers by 0.03 eV (1.9%), where the percentages are of those energies' mean size.", "method": "Plane-wave PAW DFT in our DFT code. rev-vdW-DF2 made the structures and vibrations, from starts that learned potentials proposed, and r²SCAN+rVV10, optB88-vdW and RPBE are single points on those structures. optB88-vdW is close kin to rev-vdW-DF2, so their agreement shows little, and RPBE has no dispersion, so it binds large fragments too weakly. A star marks what is adsorbed. Each fragment is alone in its cell on a clean face, where a film that grows is crowded and rough. Energies are electronic, with no zero-point energy unless they say so. The slab is Al48Ni36, with its lowest 48 atoms held, in a cell of 1.00 nm² by 25 Å, with a dipole correction. Its k-mesh is 2×2 shifted for structures and 3×3 shifted for energies, which are extrapolated from a Gaussian smearing of 0.2 eV. Each energy had a search for lower electronic states. rev-vdW-DF2's also tested for a magnet, and the other methods have spin only where it found one. Wavenumbers are with the slab held still, so by the reduced mass the stretch of a bond to one of its atoms is too low, by up to about half where that atom is much the lighter. Reactants and products are each at their lowest found, and apart, from runs that aren't among those timed here. Atoms count as bonded within 1.22 times the sum of their covalent radii plus 0.1 Å, and hollows of different stacking aren't told apart.", "search": "The learned potential PET-MAD began 18 scans and 40 guesses with the bonds half made, and refined the lowest, which it also tried at 24 other places. Another learned potential climbed from 32 copies of the lowest tops. DFT tried 1 of the lowest paths, and a lower one may exist. Moves between sites and conformers are taken to be faster than the step. One calculator jumped between all these structures, which is the likely cause of any warning on its trajectory's energy.", "known_errors": ["Against 15 barriers of small molecules on Ru, Rh, Ir and NiAl, derived from measurements (three are those of functionals that match molecular beams, one of them RPBE), the mean absolute error was 0.41 eV (46% of the mean size) in rev-vdW-DF2, 0.50 (55%) in r²SCAN+rVV10, 0.35 (39%) in optB88-vdW and 0.16 (18%) in RPBE. On average rev-vdW-DF2 put the 7 from the gas 0.56 eV (77%) too low, the 5 splittings on the surface 0.29 eV (31%) too low and the 3 recombinations 0.28 eV (22%) too high. In rev-vdW-DF2, 29 differences between them of over 0.2 eV (0.87 on average) were 58% off, and 86% had the right sign. So rev-vdW-DF2 missed our pass mark (0.2 eV and 25%, with differences under 50% off and 85% right in sign). RPBE met it. Trends between faces are barely tested. No measured case had a halogen, a precursor or a large ligand, or was on Mo or a silicide.", "A random 162 steps were searched again on PET-MAD alone, about three times as hard and from another seed. In rev-vdW-DF2 its top was over 0.1 eV lower (about 14% of a typical barrier) in 24, and that much higher in 11. Only 10 of the lower ones were converged saddles that lead to the products, and those were at most 0.5 eV lower.", "As a test of the program alone, VASP made r²SCAN+rVV10 single points on the same structures for 1099 steps of smaller fragments without spin. Its barriers differed from our DFT code's by a mean 0.004 eV (0.6% of their mean size), and by at most 0.03."], "outcome": "The top is a saddle that was converged on DFT's forces, with a negative curvature along its mode. DFT relaxations from its two sides gave the structures before and after it. Those could stop at 0.05 eV/Å, so either may be a shelf and no true minimum.", "top_above_the_reactants_eV": {"rev-vdW-DF2": 0.79, "r²SCAN+rVV10": 0.86, "optB88-vdW": 0.72, "RPBE": 0.72, "range": "0.14 eV, 18% of their mean size (0.14 eV without RPBE)"}, "reaction_energy_eV": {"rev-vdW-DF2": -1.46, "r²SCAN+rVV10": -1.54, "optB88-vdW": -1.55, "RPBE": -1.63, "range": "0.17 eV, 11% of their mean size (0.09 eV without RPBE)", "signs": "agree"}, "rates": {"about": "By transition-state theory, at kT/h over the highest in free energy of the top and the two sides, with no tunnelling, diffusion or count of equivalent paths. Where two fragments meet, a constant is per site, and is to be multiplied by both coverages. The adsorbate's atoms vibrate harmonically on a rigid slab, with imaginary modes and those under 50 cm⁻¹ raised to that, which understates the entropy of what is loosely bound.", "°C": [200, 300, 400], "forward": {"rev-vdW-DF2_zero_point_change_to_the_top_eV": -0.13, "rev-vdW-DF2_prefactor_over_the_top_at_300_°C_per_s": "3.0e+13", "log10_rate_constant_per_s": {"rev-vdW-DF2": [6.4, 7.7, 8.7], "r²SCAN+rVV10": [5.6, 7.1, 8.1], "optB88-vdW": [7.1, 8.3, 9.2], "RPBE": [7.1, 8.3, 9.2], "range": [1.5, 1.2, 1.1], "range_without_RPBE": [1.5, 1.2, 1.1]}}, "backward": {"rev-vdW-DF2_zero_point_change_to_the_top_eV": 0.0, "rev-vdW-DF2_prefactor_over_the_top_at_300_°C_per_s": "5.8e+12", "log10_rate_constant_per_s": {"rev-vdW-DF2": [-11.3, -7.1, -4.1], "r²SCAN+rVV10": [-12.9, -8.4, -5.3], "optB88-vdW": [-11.5, -7.3, -4.3], "RPBE": [-12.4, -8.0, -4.9], "range": [1.6, 1.3, 1.2], "range_without_RPBE": [1.6, 1.3, 1.2]}}}, "in_rev-vdW-DF2": {"apart": {"CH3N(CH3)CH2CHN(CH3)CH3*": "N to 1 Al (×2); C to 1 Al", "CH3N(CH3)CHCH2*": "C to 1 Al (×2); N to 1 Al", "N(CH3)2*": "N to 2 Al"}, "along_the_path": {"before": {"eV_against_the_top_on_the_structures_mesh": -0.73, "parting_C12–N15_Å": 1.53, "bonded": "N to 1 Al (×2); C to 1 Al"}, "top": {"eV_against_the_top_on_the_structures_mesh": 0.0, "parting_C12–N15_Å": 2.22, "bonded": "N to 1 Al (×2); C to 1 Al"}, "after": {"eV_against_the_top_on_the_structures_mesh": -0.67, "parting_C12–N15_Å": 3.3, "bonded": "N to 1 Al (×2); C to 1 Al"}}, "at_the_top": {"bonds_to_the_slab_Å": {"N5–Al(s)": [2.13], "C10–Al(s)": [2.3], "N15–Al(s)": [1.96]}, "own_bonds_Å": {"C1–N5": 1.49, "N5–C6": 1.48, "N5–C10": 1.5, "C10–C12": 1.39, "N15–C16": 1.46, "N15–C20": 1.46}, "bader_charge_e": -1.14, "bader_charges_e": {"C1": 0.27, "N5": -1.12, "C6": 0.28, "C10": -0.14, "C12": 0.03, "N15": -1.2, "C16": 0.31, "C20": 0.3}, "work_function_eV": {"clean": 4.22, "with_it": 2.9}, "largest_move_of_a_slab_atom_Å": 0.19, "wavenumbers_cm-1": "245i 83 91 99 124 191 209 216 231 241 248 285 293 303 321 355 372 384 432 481 530 565 657 778 809 911 915 982 988 1017 1063 1069 1077 1111 1116 1142 1162 1191 1193 1217 1331 1373 1374 1399 1405 1405 1417 1420 1422 1432 1437 1442 1446 1465 2843 2852 2880 2896 2899 2908 2917 2926 2966 2968 2995 3001 3017 3048 3141", "structure_Å": "C1 0.00 0.00 2.83; H2 0.71 0.83 2.72; H3 -0.20 -0.20 3.90; H4 0.43 -0.90 2.38; N5 -1.27 0.35 2.14; C6 -1.82 1.53 2.85; H7 -1.93 1.33 3.93; H8 -1.13 2.37 2.70; H9 -2.80 1.81 2.43; C10 -2.19 -0.83 2.18; H11 -1.62 -1.78 2.14; C12 -3.33 -0.85 2.97; H13 -3.78 -1.83 3.14; H14 -3.54 -0.09 3.73; N15 -5.23 -0.05 2.13; C16 -6.11 -1.04 2.75; H17 -7.18 -0.78 2.61; H18 -5.92 -1.11 3.84; H19 -5.94 -2.04 2.31; C20 -5.43 1.21 2.85; H21 -4.86 2.04 2.40; H22 -6.50 1.52 2.83; H23 -5.14 1.12 3.92; Al(s) -1.08 0.80 0.07; Al(s) -2.67 -1.55 0.04; Al(s) -5.10 0.05 0.19"}}, "run_times": ["a search for a fragment's poses with the learned potential PET-MAD (107 atoms): 914 s on 16 vCPUs (Intel Xeon).", "a search for a step's saddles with the learned potential PET-MAD (107 atoms): 1,258 s on 16 vCPUs (Intel Xeon).", "rev-vdW-DF2 search for a saddle and its ends in our DFT code, with the learned potential PET-MAD choosing the steps (107 atoms): 504 s on 16 vCPUs (Intel Xeon).", "rev-vdW-DF2 relaxation of a slab in our DFT code (84 atoms): 53 s on 16 vCPUs (Intel Xeon).", "rev-vdW-DF2 single point on a slab in our DFT code, with a search for lower electronic states, 3 runs (84 to 107 atoms): 25 to 516 s each on 16 vCPUs (AMD EPYC, Intel Xeon).", "r²SCAN+rVV10 single point on a slab in our DFT code, with a search for lower electronic states, 2 runs (84 to 107 atoms): 115 to 214 s each on 16 vCPUs (AMD EPYC, Intel Xeon).", "optB88-vdW single point on a slab in our DFT code, with a search for lower electronic states, 2 runs (84 to 107 atoms): 37 to 51 s each on 16 vCPUs (AMD EPYC).", "RPBE single point on a slab in our DFT code, with a search for lower electronic states, 2 runs (84 to 107 atoms): 37 to 58 s each on 16 vCPUs (AMD EPYC, Intel Xeon).", "searches for saddles and their ends with a learned potential, and not DFT (107 atoms): 17 s on one shared H100.", "rev-vdW-DF2 force constants of an adsorbate by finite differences in our DFT code, 4 runs (107 atoms): 346 to 1,285 s each on 16 vCPUs (AMD EPYC, Intel Xeon)."]}